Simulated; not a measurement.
{"formula": "Al2TeS2", "space_group": "I4_1md", "property": "infrared spectrum", "method": {"name": "r²SCAN+rVV10, from the harmonic vibrations at Γ and the Born charges, with the response to a field in r²SCAN", "program": "dft", "known_error": "In our tests of r²SCAN on 200 measured infrared and Raman lines of 41 crystals, half of the frequencies were within 1.6% and nine in ten within 7%, soft ones worst, but no intensity was compared with a measurement."}, "notes": ["By symmetry, the optical modes are 5B1 + 2B2, seen in Raman spectra alone; 4A1 + 7E, seen in both Raman and infrared spectra; and 2A2, seen in neither.", "Only a few kinds of bond are examined in naming a mode's motion, so it may also stretch others.", "The lines are at their harmonic, transverse frequencies. Stability away from Γ wasn't calculated. Intensities are areas, averaged over directions and for a mole of the formula as it's written. A relative one has the largest as 100, and is null where symmetry forbids the line. Brackets give the direction of the field that is absorbed. Only the main shares of the kinetic energy are given.", "The values leave out spin–orbit coupling.", "The remaining notes are on the crystal's structure and ground state.", "The gap in r²SCAN+rVV10 is typically 20 to 30% too narrow, by our tests."], "structure": {"cell": {"a": 7.061, "c": 10.098}, "sites": [["Al", "8b", 0, 0.2178, 0], ["Te", "4a", 0, 0, 0.5903], ["S", "8b", 0, 0.2592, 0.2234]], "relaxed_in": "r²SCAN+rVV10", "starting_structure": "a calculated one, made by putting other elements into a structure from the Materials Project or the Crystallography Open Database and relaxing it with the learned potential PET-OMat"}, "values": {"infrared_active_lines": 11, "strongest_line_cm-1": 359, "its_intensity_km_per_mol": 1183, "total_intensity_km_per_mol": 1998, "highest_polar_longitudinal_frequency_cm-1": 503, "lines": [{"frequency_cm-1": 62, "symmetry": "E (⊥ c)", "relative_intensity": 0, "raman_active": true, "kinetic_energy": "Te 84%"}, {"frequency_cm-1": 89, "symmetry": "B1", "relative_intensity": null, "raman_active": true, "kinetic_energy": "Te 89%"}, {"frequency_cm-1": 92, "symmetry": "E (⊥ c)", "relative_intensity": 0, "raman_active": true, "kinetic_energy": "Te 37%, Al 36%, S 27%"}, {"frequency_cm-1": 93, "symmetry": "B2", "relative_intensity": null, "raman_active": true, "kinetic_energy": "S 54%, Al 46%"}, {"frequency_cm-1": 146, "symmetry": "E (⊥ c)", "relative_intensity": 0, "raman_active": true, "kinetic_energy": "S 69%, Al 30%"}, {"frequency_cm-1": 149, "symmetry": "A1 (∥ c)", "relative_intensity": 1, "raman_active": true, "kinetic_energy": "Te 42%, S 31%, Al 27%"}, {"frequency_cm-1": 175, "symmetry": "A2", "relative_intensity": null, "raman_active": false, "kinetic_energy": "Al 54%, S 46%"}, {"frequency_cm-1": 244, "symmetry": "B1", "relative_intensity": null, "raman_active": true, "kinetic_energy": "S 76%, Al 20%"}, {"frequency_cm-1": 244, "symmetry": "E (⊥ c)", "relative_intensity": 0, "raman_active": true, "kinetic_energy": "S 52%, Te 24%, Al 23%"}, {"frequency_cm-1": 268, "symmetry": "A1 (∥ c)", "relative_intensity": 2, "raman_active": true, "kinetic_energy": "S 68%, Al 27%"}, {"frequency_cm-1": 319, "symmetry": "B1", "relative_intensity": null, "raman_active": true, "kinetic_energy": "S 49%, Al 45%"}, {"frequency_cm-1": 336, "symmetry": "B2", "relative_intensity": null, "raman_active": true, "kinetic_energy": "Al 54%, S 46%", "motion": "stretches Al–S"}, {"frequency_cm-1": 337, "symmetry": "A2", "relative_intensity": null, "raman_active": false, "kinetic_energy": "S 54%, Al 46%", "motion": "stretches Al–S"}, {"frequency_cm-1": 359, "symmetry": "E (⊥ c)", "relative_intensity": 100, "raman_active": true, "kinetic_energy": "Al 64%, S 34%", "motion": "stretches Al–S"}, {"frequency_cm-1": 406, "symmetry": "E (⊥ c)", "relative_intensity": 2, "raman_active": true, "kinetic_energy": "S 53%, Al 46%", "motion": "stretches Al–S"}, {"frequency_cm-1": 406, "symmetry": "A1 (∥ c)", "relative_intensity": 31, "raman_active": true, "kinetic_energy": "S 54%, Al 46%", "motion": "stretches Al–S"}, {"frequency_cm-1": 438, "symmetry": "E (⊥ c)", "relative_intensity": 18, "raman_active": true, "kinetic_energy": "Al 70%, S 30%", "motion": "stretches Al–S"}, {"frequency_cm-1": 444, "symmetry": "B1", "relative_intensity": null, "raman_active": true, "kinetic_energy": "Al 80%, S 20%", "motion": "stretches Al–S"}, {"frequency_cm-1": 447, "symmetry": "B1", "relative_intensity": null, "raman_active": true, "kinetic_energy": "S 51%, Al 47%", "motion": "stretches Al–S"}, {"frequency_cm-1": 483, "symmetry": "A1 (∥ c)", "relative_intensity": 14, "raman_active": true, "kinetic_energy": "Al 78%, S 21%", "motion": "stretches Al–S"}]}, "ground_state": {"method": "r²SCAN+rVV10", "program": "dft", "energy_above_hull_meV_per_atom": 0, "magnetic_order": "none"}, "notes_on_the_results": {"notes": ["The Born charges, as means over directions and each element's atoms, are 2.40 for Al, −1.27 for Te and −1.76 for S. A line's dipole needn't follow from the mean Born charges, since their principal values run from 1.75 to 3.36 for Al, from −2.08 to −0.76 for Te and from −2.06 to −1.19 for S."]}, "run_times": {"this_property": ["r²SCAN+rVV10 finite-difference Γ-point phonons with their ground state (10 atoms, 75 k-points): 39 s on 16 vCPUs (AMD EPYC).", "r²SCAN DFPT permittivity and Born charges with their ground state (10 atoms, 75 k-points, further k-points of its own for the field's response): 16 s on 16 vCPUs (AMD EPYC).", "Together these used 15 vCPU-minutes."]}}